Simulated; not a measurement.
{"formula": "CrPd3Au2", "space_group": "Cmmm", "property": "Mössbauer parameters", "of": {"nucleus": "197Au"}, "method": {"name": "r²SCAN", "program": "dft", "known_error": "Those of linear gold(I) were 11 to 38% too small, and those of square-planar gold(III) up to 1.9 mm/s off, most of all where the measured one is near zero. These runs use the DFT code's usual PAW data, as the ground state did."}, "notes": ["The hyperfine field rests on the calculated magnetic order, leaves out its orbital and dipolar parts, which can be as large, and isn't given as a value. It has hardly been tested at this nucleus, and may be several times off.", "Spin–orbit coupling is left out, which can move the gradients at and beside Au. In our tests it moved some heavy elements' by next to nothing, and Bi's in Bi₂Se₃ by over half.", "The gradients are those of the magnetic state, whose order, uneven filling of the orbitals or slight distortion can give a site a gradient or an asymmetry that the structure's symmetry forbids.", "Where the asymmetry is near 1, the signs and Vzz's axis say little.", "The remaining notes are on the crystal's structure and ground state.", "r²SCAN puts the magnetic metals Cr, Fe and Co too low in energy beside many of their compounds, so one that has been made can seem unstable, most of all where that element is among its competing phases.", "r²SCAN can give a metal moments that are too large, or that the real one lacks, and can choose the wrong order."], "caution": "Some of these results are doubtful; see the notes after them.", "values": {"sites": {"Au1": {"isomer_shift_mm_per_s": null, "quadrupole_splitting_mm_per_s": -0.66, "Vzz_1e21_V_per_m2": -6.15, "asymmetry": 0.23, "Vzz_axis": "along c", "contact_hyperfine_field_T": null}, "Au2": {"isomer_shift_mm_per_s": null, "quadrupole_splitting_mm_per_s": -0.44, "Vzz_1e21_V_per_m2": -3.64, "asymmetry": 0.95, "Vzz_axis": "along a", "contact_hyperfine_field_T": null}, "Au3": {"isomer_shift_mm_per_s": null, "quadrupole_splitting_mm_per_s": -0.21, "Vzz_1e21_V_per_m2": -1.97, "asymmetry": 0.04, "Vzz_axis": "along b", "contact_hyperfine_field_T": null}}}, "structure": {"cell": {"a": 4.017, "b": 12.073, "c": 7.743}, "sites": [["Cr", "4i", 0, 0.1654, 0], ["Pd", "4k", 0, 0, 0.2437], ["Pd", "8n", 0, 0.3307, 0.2349], ["Au", "2b", 0.5, 0, 0], ["Au", "2c", 0.5, 0, 0.5], ["Au", "4j", 0, 0.1678, 0.5]], "relaxed_in": "r²SCAN", "starting_structure": "a calculated one from the Alexandria database"}, "ground_state": {"method": "r²SCAN", "program": "dft", "energy_above_hull_meV_per_atom": 16, "magnetic_order": "antiferromagnetic"}, "notes_on_the_results": {"notes": ["The parameters are for atoms at rest. Velocities are for the γ ray of 77.3 keV. The splitting has the sign of eQVzz, for the ground level's tabulated quadrupole moment Q of +547 mb (Stone, IAEA, INDC(NDS)-0833, 2021). A site's number counts its element's sites in the structure's order.", "At Au1 the isomer shift comes out as +2.37 mm/s.", "At Au1 the calculation gives a contact hyperfine field of size 71.8 T.", "At Au2 the isomer shift comes out as +0.51 mm/s.", "At Au2 the calculation gives a contact hyperfine field of zero.", "At Au3 the isomer shift comes out as +0.56 mm/s.", "At Au3, a coarser mesh of k-points changes the quadrupole splitting by 0.01 mm/s.", "At Au3 the calculation gives a contact hyperfine field of zero.", "By Löwdin's projections in the DFT code, Au1's d orbitals hold 9.68 electrons, and dxy + dx²−y² − (dxz + dyz)/2 − dz² is 0.00, with z along the axis of Vzz; Au2's d orbitals hold 9.74 electrons, and dxy + dx²−y² − (dxz + dyz)/2 − dz² is +0.01, with z along the axis of Vzz; Au3's d orbitals hold 9.74 electrons, and dxy + dx²−y² − (dxz + dyz)/2 − dz² is +0.01, with z along the axis of Vzz. These counts move charge from anions to cations, so they compare only between sites with like neighbours, and to about 0.03 electron. A positive imbalance makes Vzz more positive, but uneven p orbitals, which aren't counted, often outweigh it.", "The isomer shift is against a source in Pt, from the density at the nucleus by a straight line that is fitted to the measured shifts of 12 sites. It misses those by nearly a fifth of their range, so the shift isn't given as a value.", "The remaining notes are on the crystal's structure and ground state.", "Another structure of this formula, one built by analogy with a form of TiPd₃Au₂, in space group Cmmm too but with its atoms arranged differently, lies 14 meV per atom below the crystal."]}, "run_times": {"this_property": ["r²SCAN single point with electric field gradients (24 atoms, 576 k-points, spin-polarised): 5.6 min on 16 vCPUs (Intel Xeon).", "r²SCAN single point with electric field gradients on a coarser k-mesh as a check (24 atoms, 288 k-points, spin-polarised): 2.3 min on 16 vCPUs (Intel Xeon).", "r²SCAN single point (24 atoms, 288 k-points, spin-polarised): 7.0 min on 16 vCPUs (Intel Xeon).", "Together these used 4.0 vCPU-hours."]}}